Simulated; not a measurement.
{"formula": "PdAu2Te4", "space_group": "Imma", "property": "Mössbauer parameters", "of": {"nucleus": "197Au"}, "method": {"name": "r²SCAN+rVV10", "program": "dft", "known_error": "Those of linear gold(I) were 11 to 38% too small, and those of square-planar gold(III) up to 1.9 mm/s off, most of all where the measured one is near zero."}, "notes": ["Spin–orbit coupling is left out, which can move the gradients at and beside Au and Te. In our tests it moved some heavy elements' by next to nothing, and Bi's in Bi₂Se₃ by over half."], "structure": {"cell": {"a": 7.676, "b": 7.853, "c": 12.616}, "sites": [["Pd", "4a", 0, 0, 0], ["Au", "4c", 0.25, 0.25, 0.25], ["Au", "4e", 0, 0.25, 0.6507], ["Te", "8h", 0, 0.0162, 0.212], ["Te", "8i", 0.2444, 0.25, -0.0028]], "relaxed_in": "r²SCAN+rVV10", "starting_structure": "a calculated one from the Alexandria database"}, "values": {"sites": {"Au1": {"isomer_shift_mm_per_s": null, "quadrupole_splitting_mm_per_s": 1.36, "Vzz_1e21_V_per_m2": 12.5, "asymmetry": 0.36, "Vzz_axis": "at 82° to its shortest bond (to Te)"}, "Au2": {"isomer_shift_mm_per_s": null, "quadrupole_splitting_mm_per_s": 0.79, "Vzz_1e21_V_per_m2": 7.43, "asymmetry": 0.14, "Vzz_axis": "along b"}}}, "ground_state": {"method": "r²SCAN+rVV10", "program": "dft", "energy_above_hull_meV_per_atom": 108, "magnetic_order": "none"}, "notes_on_the_results": {"notes": ["The parameters are for atoms at rest. Velocities are for the γ ray of 77.3 keV. The splitting has the sign of eQVzz, for the ground level's tabulated quadrupole moment Q of +547 mb (Stone, IAEA, INDC(NDS)-0833, 2021). A site's number counts its element's sites in the structure's order.", "At Au1 the isomer shift comes out as +1.73 mm/s.", "At Au2 the isomer shift comes out as +1.10 mm/s.", "By Löwdin's projections in the DFT code, Au1's d orbitals hold 9.58 electrons, and dxy + dx²−y² − (dxz + dyz)/2 − dz² is −0.22, with z along the axis of Vzz; Au2's d orbitals hold 9.70 electrons, and dxy + dx²−y² − (dxz + dyz)/2 − dz² is −0.01, with z along the axis of Vzz. These counts move charge from anions to cations, so they compare only between sites with like neighbours, and to about 0.03 electron. A positive imbalance makes Vzz more positive, but uneven p orbitals, which aren't counted, often outweigh it.", "The isomer shift is against a source in Pt, from the density at the nucleus by a straight line that is fitted to the measured shifts of 12 sites. It misses those by nearly a fifth of their range, so the shift isn't given as a value."]}, "run_times": {"this_property": ["r²SCAN+rVV10 single point with electric field gradients (14 atoms, 576 k-points): 3.6 min on 4 vCPUs (Intel Xeon).", "r²SCAN+rVV10 single point with electric field gradients on a coarser k-mesh as a check (14 atoms, 245 k-points): 75 s on 4 vCPUs (Intel Xeon).", "r²SCAN+rVV10 single point (14 atoms, 245 k-points): 39 s on 16 vCPUs (Intel Xeon).", "Together these used 30 vCPU-minutes."]}}